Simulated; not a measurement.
{"formula": "Y2NiAuC", "space_group": "P4/mmm", "property": "plasma frequency and Fermi velocity", "method": {"name": "r²SCAN", "program": "The DFT code and BoltzTraP2 26.3.1", "known_error": "In our tests on 28 metals, its plasma frequencies missed the measured ones by 13% in the median and were mostly too high, most of all in the magnets Fe and FeSn, at 1.7 and 2.6 times the measured."}, "notes": ["BoltzTraP2 interpolated the bands from 210 irreducible k-points. The sums over the Fermi surface are at 300 K, without spin–orbit coupling. The plasma frequency is Drude's, unscreened. All electrons are taken to have one mean free path λ, which isn't calculated. Correlations that make electrons heavier are left out."], "structure": {"cell": {"a": 4.995, "c": 3.651}, "sites": [["Y", "2e", 0, 0.5, 0.5], ["Ni", "1a", 0, 0, 0], ["Au", "1c", 0.5, 0.5, 0], ["C", "1b", 0, 0, 0.5]], "relaxed_in": "r²SCAN", "starting_structure": "a calculated one from the Alexandria database"}, "values": {"plasma_frequency_eV": 4.63, "rms_fermi_velocity_1e5_m_per_s": 4.96, "resistivity_times_mean_free_path_1e-16_ohm_m2": 12.1, "lowest_plasma_frequency_eV": 3.96, "highest_plasma_frequency_eV": 5.74, "resistivity_times_mean_free_path_along_best_axis_1e-16_ohm_m2": 7.88, "resistivity_times_mean_free_path_along_worst_axis_1e-16_ohm_m2": 16.4}, "ground_state": {"method": "r²SCAN", "program": "dft", "energy_above_hull_meV_per_atom": 42, "magnetic_order": "none"}, "notes_on_the_results": {"notes": ["The plasma frequency is 3.96 eV in the ab plane and 5.74 along c, with a root mean square of 4.63. On their own k-mesh, these sums have 0.61 states per eV and atom at the Fermi level.", "The resistivity times λ is 16.4 × 10⁻¹⁶ Ω m² in the ab plane and 7.88 along c, with a harmonic mean of 12.1."]}, "run_times": {"this_property": ["r²SCAN single point with band energies, 3 runs (5 atoms, 448 k-points): from 9 s (bands at 90 k-points) to 13 s (bands at 320 k-points) on 4 vCPUs (AMD EPYC), summing to 35 s.", "BoltzTraP2, band interpolation and Boltzmann transport, 2 runs (5 atoms, 5 bands): 6 s (90 irreducible k-points) and 6 s (210 irreducible k-points) on 4 vCPUs (Intel Xeon).", "Together these used 3.1 vCPU-minutes."]}}